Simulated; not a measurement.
{"formula": "C8H16Cl2CuHg2N8", "space_group": "P-1", "property": "effective masses", "method": {"name": "r²SCAN+rVV10 without spin–orbit coupling or phonons, as the bare bands' conductivity masses, averaged over each edge's carriers at 300 K", "program": "The DFT code and BoltzTraP2 26.3.1"}, "notes": ["A carrier's mass is the harmonic mean over directions.", "The distance to the next band is the least at one k-point, among the states within 0.1 eV of the edge.", "A density-of-states mass is that of one band with both spins which would hold as many carriers.", "The moments are held in their order, which a real crystal may have lost at 300 K. Another order, even of nearly the same energy, can halve or double a heavy mass.", "Values are capped at 50 mₑ. A heavier mass is only rough, and the interpolation's noise can make it far too light.", "Coordinates of k are in the reciprocal axes of the conventional cell.", "The remaining notes are on the crystal's structure and ground state.", "Without a U, the gap in r²SCAN+rVV10 of a compound with moments on an open d shell can be several times too narrow.", "r²SCAN+rVV10 can choose the wrong magnetic order, or give one to a crystal that really has none."], "caution": "Some of these results are doubtful; see the notes after them.", "structure": {"cell": {"a": 6.135, "b": 7.853, "c": 9.955, "alpha": 71.36, "beta": 86.17, "gamma": 71.36}, "sites": [["Cu", "1a", 0, 0, 0], ["Hg", "2i", 0.3252, 0.2868, 0.5362], ["C", "2i", 0.0828, 0.8414, 0.7781], ["C", "2i", 0.1764, 0.6754, 0.9097], ["C", "2i", 0.3136, 0.2213, 0.7519], ["C", "2i", 0.3451, 0.2918, 0.3294], ["N", "2i", 0.1067, 0.0192, 0.1773], ["N", "2i", 0.2445, 0.749, 0.0142], ["N", "2i", 0.2963, 0.1852, 0.8737], ["N", "2i", 0.3505, 0.3023, 0.2105], ["H", "2i", 0.0274, 0.7977, 0.6963], ["H", "2i", 0.0394, 0.6166, 0.9549], ["H", "2i", 0.1578, 0.8945, 0.2589], ["H", "2i", 0.2144, 0.9077, 0.7343], ["H", "2i", 0.2439, 0.0687, 0.153], ["H", "2i", 0.2645, 0.6523, 0.1128], ["H", "2i", 0.3188, 0.5645, 0.8869], ["H", "2i", 0.3995, 0.7712, -0.0101], ["Cl", "2i", 0.191, 0.6756, 0.4713]], "relaxed_in": "r²SCAN+rVV10", "starting_structure": "a measured one from the Crystallography Open Database"}, "values": {"electron_mass_mₑ": 30, "electron_masses_by_direction_mₑ": {"along [1−10]": 11, "at 11° from the normal to the ab plane": "over 50", "at 18° from [110]": "over 50"}, "electron_density_of_states_mass_mₑ": 11, "effective_density_of_conduction_states_at_300_K_per_cm3": 9.3e+20, "conduction_bottom_at": "zone-boundary point k = (0, 0.5, 0)", "distance_to_the_next_conduction_band_of_its_spin_eV": 1.06, "distance_to_the_conduction_bottom_of_the_other_spin_eV": 1.11, "hole_mass_mₑ": 15, "hole_masses_by_direction_mₑ": {"along [1−10]": 5.2, "at 12° from the normal to the ab plane": "over 50", "at 19° from [110]": "over 50"}, "hole_density_of_states_mass_mₑ": 8.8, "effective_density_of_valence_states_at_300_K_per_cm3": 6.5e+20, "valence_top_at": "zone-boundary point k = (0.5, 0.5, 0)", "distance_to_the_next_valence_band_of_its_spin_eV": 1.24, "distance_to_the_valence_top_of_the_other_spin_eV": 1.05}, "ground_state": {"method": "r²SCAN+rVV10", "program": "dft", "energy_above_hull_meV_per_atom": 236, "magnetic_order": "ferromagnetic", "kind_of_order_is_decided_in_this_method": false}, "notes_on_the_results": {"notes": ["Electrons, whose edge lies at the zone-boundary point k = (0, 0.5, 0): 10.6 mₑ along [1−10], 270 at 11° from the normal to the ab plane and 1400 at 18° from [110], with a harmonic mean of 30.4. Their density-of-states mass, that of one band with both spins which would hold as many carriers as all their valleys do, is 11.1 mₑ. At the edge's own wavevector, the next band of its spin lies 1.35 eV higher. Among the states within 0.1 eV of the edge, that vertical distance falls to about 1.06 eV. The other spin's edge lies about 1.11 eV higher.", "Holes, whose edge lies at the zone-boundary point k = (0.5, 0.5, 0): 5.16 mₑ along [1−10], 110 at 12° from the normal to the ab plane and 2100 at 19° from [110], with a harmonic mean of 14.8. Their density-of-states mass, that of one band with both spins which would hold as many carriers as all their valleys do, is 8.78 mₑ. At the edge's own wavevector, the next band of its spin lies 1.38 eV lower. Among the states within 0.1 eV of the edge, that vertical distance falls to about 1.24 eV. The other spin's edge lies about 1.05 eV lower.", "HSE06 puts the conduction bottom at zone-boundary point k = (0.5, 0, −0.5), so the electrons' masses may differ from these.", "The gap of these bands, 1.74 eV, is well under HSE06's, 3.90, but HSE06 can overstate the gaps of such compounds, so either may be the nearer.", "The remaining notes are on the crystal's structure and ground state.", "Its volume ends 6% smaller than in the measured structure from which it began. The calculation leaves out thermal and zero-point expansion.", "The magnetic order is undecided, since the lowest states are too close to rank with confidence.", "The gap depends on the order: in r²SCAN+rVV10 and on the same k-points, another state, with opposed spins and no net moment, has a gap that is 0.06 eV wider."], "on_the_method": {"known_error": "We have no test on magnets or on bands as narrow as its electrons' and holes', whose masses depend strongly on the functional, and whose real carriers often hop as small polarons."}}, "run_times": {"this_property": ["r²SCAN+rVV10 single point with band energies, 4 runs (37 atoms, 120 k-points, spin-polarised): from 75 s (bands at 71 k-points) to 1.9 min (bands at 320 k-points) on 16 vCPUs (Intel Xeon), summing to 6.8 min.", "BoltzTraP2, band interpolation and Boltzmann transport (37 atoms, 2 bands, 233 irreducible k-points): 2 s on 4 vCPUs (AMD EPYC).", "Together these used 1.8 vCPU-hours."]}}